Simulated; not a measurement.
{"formula": "InP", "space_group": "F-43m", "property": "a dopant's or impurity's charge states, levels and formation energy", "of": {"defect": "Ir on In's site"}, "series": ["Guests on In's site in InP (F-43m)", "Ir on In's site in different crystals"], "results": {"r²SCAN+rVV10": {"method": {"name": "r²SCAN+rVV10 supercell at one k-point, searched from several starting structures in PBEsol, corrected for its size, and set against HSE06's band edges, with the energies of the states that are stable or nearly so from a larger supercell of 128 atoms at four k-points", "program": "VASP 6.6.1 for the supercells and the alignment of the band edges, and our DFT code for the host's permittivities, gap in HSE06 and competing phases, with our own scripts for the search, the relaxations and the size correction", "known_error": "As it's run here, against 33 measured levels of 4d and 5d metals on a site (21 in Si or Ge), this method was 0.18 eV off on average, or 14% of the gap (35% at worst), and mostly too high, where guessing mid-gap is 26% off. Any that it didn't find in the gap (5) count as at its edge. That passed our mark. The tests of the method as it's run here weren't blind: the calculation, and our rules for which values count, were refined after results on those cases had been seen, though nothing was fitted to them. Formation energies were checked only for 8 interstitial 3d metals in Si, and were 0.43 eV (16%) from measured ones on average, and mostly too low.", "formation_energies": "They are VASP's, all raised by 0.04 eV, which is our DFT code's difference from it on single points at a charge of +1, each with its own elements. That is because VASP's PAW files here are lighter."}, "values": {"host_band_gap_in_HSE06_eV": 1.42, "stable_charges": [2, 1, 0, -1], "transition_levels": [{"charges": "+2/+1", "above_valence_band_eV": 0.33, "below_conduction_band_eV": 1.09}, {"charges": "+1/0", "above_valence_band_eV": 0.78, "below_conduction_band_eV": 0.64}, {"charges": "0/-1", "above_valence_band_eV": 1.08, "below_conduction_band_eV": 0.33}], "formation_energy_with_fermi_level_at_valence_band_top_eV": {"+2": 2.05, "+1": 2.37, "0": 3.15, "-1": 4.23, "-2": 5.88, "-3": 8.01}, "formation_energy_with_fermi_level_in_mid_gap_eV": 3.08, "growth_for_these_energies": {"favours_the_defect": "most", "chemical_potentials_from_elements_at_0_K_eV": {"Ir": -1.09, "In": -0.02}, "in_equilibrium_with": ["solid Ir₂In₉ (structure by analogy)", "solid IrP₂ from the Materials Project"]}, "unpaired_electrons": {"+2": 0, "+1": 1, "0": 0, "-1": 1}, "capture_of_a_carrier": {"check_of_the_relaxation_energy": {"method": "r²SCAN+rVV10 in VASP, on its own structures, corrected for each cell's size", "in_the_first_supercell_at_one_k_point_eV": 0.2, "in_128_atoms_with_four_k_points_eV": 0.22, "note": "With those four the defect's level is a partly filled band, which can hide a real Jahn–Teller distortion, so that cell's value may itself be too low."}, "charge_before": 0, "captures": "hole", "zero_phonon_line_eV": 0.78, "relaxation_energy_eV": 0.2, "mean_phonon_energy_meV": 24, "huang_rhys_factor": 8.1, "classical_barrier_to_nonradiative_capture_eV": 0.43, "emission_peak_if_radiative_eV": 0.58, "emission_width_at_300_K_eV": 0.25}}, "bader_charges": {"method": "Bader's partition of r²SCAN+rVV10's density in our DFT code, on VASP's structures and spins, in units of e. They are usually much smaller than formal charges.", "by_the_cell's_charge": {"+2": {"guest": -0.12, "atom_that_it_replaces": 0.97, "nearest_neighbours": [{"element": "P", "count": 4, "mean_charge": -0.54, "in_the_perfect_crystal": -0.97}]}, "+1": {"guest": -0.13, "atom_that_it_replaces": 0.97, "nearest_neighbours": [{"element": "P", "count": 4, "mean_charge": -0.59, "in_the_perfect_crystal": -0.97}]}, "0": {"guest": -0.18, "atom_that_it_replaces": 0.97, "nearest_neighbours": [{"element": "P", "count": 4, "mean_charge": -0.61, "in_the_perfect_crystal": -0.97}]}, "−1": {"guest": -0.25, "atom_that_it_replaces": 0.97, "nearest_neighbours": [{"element": "P", "count": 4, "mean_charge": -0.65, "in_the_perfect_crystal": -0.97}]}}}, "second_code": {"method": "Our DFT code repeated the stable states in r²SCAN+rVV10 as single points on VASP's structures and spins, with its own PAW files and its own energies of the elements. It then searched each for a lower electronic state, with the spin free and the atoms held. The structures, the band edges, any change in a larger supercell and any hydrogen-like estimate are taken from the first calculation, so those aren't checked.", "levels_above_valence_band": {"(+2/+1)": {"VASP_eV": 0.33, "dft_eV": 0.34, "difference_as_percent_of_the_gap": 1.0}, "(+1/0)": {"VASP_eV": 0.78, "dft_eV": 0.78, "difference_as_percent_of_the_gap": 0.4}, "(0/−1)": {"VASP_eV": 1.08, "dft_eV": 1.08, "difference_as_percent_of_the_gap": 0.0}}, "formation_energy_from_the_elements_in_mid_gap": {"VASP_eV": 1.96, "dft_eV": 2.0, "difference_as_percent": 2.2}, "search_by_charge": {"+2": "It found no state more than 0.05 eV lower.", "+1": "It found no state more than 0.05 eV lower.", "0": "It found no state more than 0.05 eV lower.", "−1": "It found no state more than 0.05 eV lower."}}, "g0w0": {"method": "Our DFT code ran G₀W₀ from r²SCAN, without spin–orbit coupling, on the host's own cell, with a k-mesh of 4×4×4, and on the defect's closed shells, with the supercell's 54 sites and one k-point. A closed shell's quasiparticle gives the level with the atoms held, and our own code corrects that for the cell's size, taking its charge as a point. VASP's energy of the relaxation that follows is added where an electron leaves, and subtracted where one arrives. A level that takes several electrons at once is the mean of its steps. These levels weren't converged in the cell's size or checked against measurements, and a d or f level can depend strongly on the functional from which G₀W₀ starts.", "host's_gap_eV": 1.41, "levels": {"(+2/+1)": {"r²SCAN+rVV10's_level_as_percent_of_HSE06's_gap": 23, "G₀W₀'s_level_above_its_valence_band_eV": 0.34, "as_percent_of_its_gap": 24, "steps": [{"from_charge": 2, "to_charge": 1, "G₀W₀'s_level_with_the_atoms_held_eV": 0.27, "r²SCAN+rVV10's_relaxation_energy_eV": 0.18, "change_in_a_larger_supercell_eV": 0.24}]}, "(+1/0)": {"r²SCAN+rVV10's_level_as_percent_of_HSE06's_gap": 55, "G₀W₀'s_level_above_its_valence_band_eV": 0.88, "as_percent_of_its_gap": 63, "steps": [{"from_charge": 0, "to_charge": 1, "G₀W₀'s_level_with_the_atoms_held_eV": 0.41, "r²SCAN+rVV10's_relaxation_energy_eV": 0.2, "change_in_a_larger_supercell_eV": 0.28}]}, "(0/−1)": {"r²SCAN+rVV10's_level_as_percent_of_HSE06's_gap": 76, "G₀W₀'s_level_above_its_valence_band_eV": 1.12, "as_percent_of_its_gap": 80, "steps": [{"from_charge": 0, "to_charge": -1, "G₀W₀'s_level_with_the_atoms_held_eV": 1.41, "r²SCAN+rVV10's_relaxation_energy_eV": 0.17, "change_in_a_larger_supercell_eV": -0.12}]}}}}, "HSE06": {"method": {"name": "HSE06 supercell at one k-point, with the atoms relaxed from where r²SCAN+rVV10 left them after a search in PBEsol, and also from where the other hybrid did, and corrected for its size, with r²SCAN+rVV10's changes of energy in a larger supercell of 128 atoms at four k-points", "program": "Our DFT code, after the semilocal runs in VASP 6.6.1, with our own scripts for the search, the relaxations and the size correction", "known_error": "As it's run here, against 33 measured levels of 4d and 5d metals on a site (21 in Si or Ge), this method was 0.12 eV off on average, or 10% of the gap (32% at worst), and mostly too high, where guessing mid-gap is 26% off. Any that it didn't find in the gap (6) count as at its edge. That passed our mark. The tests of the method as it's run here weren't blind: the calculation, and our rules for which values count, were refined after results on those cases had been seen, though nothing was fitted to them."}, "values": {"host_band_gap_eV": 1.42, "stable_charges": [2, 1, 0, -1], "transition_levels": [{"charges": "+2/+1", "above_valence_band_eV": 0.26, "below_conduction_band_eV": 1.16}, {"charges": "+1/0", "above_valence_band_eV": 0.71, "below_conduction_band_eV": 0.7}, {"charges": "0/-1", "above_valence_band_eV": 1.08, "below_conduction_band_eV": 0.34}], "capture_of_a_carrier": {"check_of_the_relaxation_energy": {"method": "r²SCAN+rVV10 in VASP, on its own structures, corrected for each cell's size", "in_the_first_supercell_at_one_k_point_eV": 0.2, "in_128_atoms_with_four_k_points_eV": 0.22, "note": "With those four the defect's level is a partly filled band, which can hide a real Jahn–Teller distortion, so that cell's value may itself be too low."}, "charge_before": 0, "captures": "hole", "zero_phonon_line_eV": 0.71, "relaxation_energy_eV": 0.26, "mean_phonon_energy_meV": 25, "huang_rhys_factor": 10.4, "classical_barrier_to_nonradiative_capture_eV": 0.2, "emission_peak_if_radiative_eV": 0.46, "emission_width_at_300_K_eV": 0.28}}}, "DD-RSH-CAM": {"method": {"name": "DD-RSH-CAM supercell at one k-point, with the atoms relaxed from where r²SCAN+rVV10 left them after a search in PBEsol, and corrected for its size, with r²SCAN+rVV10's changes of energy in a larger supercell of 128 atoms at four k-points", "program": "Our DFT code, after the semilocal runs in VASP 6.6.1, with our own scripts for the search, the relaxations and the size correction", "known_error": "As it's run here, against 31 measured levels of 4d and 5d metals on a site (21 in Si or Ge), this method was 0.17 eV off on average, or 13% of the gap (32% at worst), and mostly too high, where guessing mid-gap is 25% off. Any that it didn't find in the gap (6) count as at its edge. That passed our mark. It gave no value for 2 more. The tests of the method as it's run here weren't blind: the calculation, and our rules for which values count, were refined after results on those cases had been seen, though nothing was fitted to them."}, "values": {"host_band_gap_eV": 1.45, "stable_charges": [2, 1, 0, -1], "transition_levels": [{"charges": "+2/+1", "above_valence_band_eV": 0.31, "below_conduction_band_eV": 1.14}, {"charges": "+1/0", "above_valence_band_eV": 0.76, "below_conduction_band_eV": 0.69}, {"charges": "0/-1", "above_valence_band_eV": 1.13, "below_conduction_band_eV": 0.32}], "capture_of_a_carrier": {"check_of_the_relaxation_energy": {"method": "r²SCAN+rVV10 in VASP, on its own structures, corrected for each cell's size", "in_the_first_supercell_at_one_k_point_eV": 0.2, "in_128_atoms_with_four_k_points_eV": 0.22, "note": "With those four the defect's level is a partly filled band, which can hide a real Jahn–Teller distortion, so that cell's value may itself be too low."}, "charge_before": 0, "captures": "hole", "zero_phonon_line_eV": 0.76, "relaxation_energy_eV": 0.27, "mean_phonon_energy_meV": 25, "huang_rhys_factor": 10.8, "classical_barrier_to_nonradiative_capture_eV": 0.22, "emission_peak_if_radiative_eV": 0.49, "emission_width_at_300_K_eV": 0.29}}}}, "agreement": "The functionals r²SCAN+rVV10, HSE06 and DD-RSH-CAM agree that this defect can turn positive (a donor level) or negative (an acceptor level), and that it is stable at a charge of +2, +1, 0 and −1. A level counts here however deep it is, and needn't dope the crystal. Of the levels that can be compared, (+2/+1) differs most: r²SCAN+rVV10, HSE06 and DD-RSH-CAM put it 23%, 18% and 21% of the way up their gaps, and differ by 5% of the gap. These results aren't independent: the hybrids start from r²SCAN+rVV10's structures and spins, or from each other's, and try no other charge, and r²SCAN+rVV10 takes HSE06's band edges.", "formation_energy_from_the_elements_in_mid_gap": {"about": "The guest comes from its element at 0 K, and any atom that it replaces returns to its own, so no compound limits their chemical potentials. The Fermi level is in the middle of HSE06's gap, and each method has its own lowest charge there. The elements have r²SCAN's structures and magnetic orders in each method, but for weak moments and moves worth under 0.05 eV, and any change that r²SCAN found in a larger supercell is added in each. Unless it's noted otherwise, the r²SCAN and rev-vdW-DF2 values are VASP's, shifted by our DFT code's difference from it on single points in r²SCAN. The HSE06 value comes from the same code and supercells as its levels, with no dispersion forces. The rev-vdW-DF2 value comes from single points in VASP on r²SCAN's structures and spins, at each charge within 0.5 eV of the lowest in r²SCAN. HSE06's and rev-vdW-DF2's formation energies haven't been checked against measurements. The charge in mid-gap is +1 in r²SCAN+rVV10, +1 in HSE06, 0 in rev-vdW-DF2. HSE06's value rests on elemental Ir, and a hybrid is poorly suited to a metal with partly filled d bands.", "r²SCAN+rVV10": {"program": "VASP, shifted towards our DFT code", "charge": 1, "energy_eV": 2.0}, "HSE06": {"program": "our DFT code", "charge": 1, "energy_eV": 1.93, "by_charge_with_fermi_level_at_valence_band_top_eV": {"+2": 0.96, "+1": 1.22, "0": 1.94, "−1": 3.02}}, "rev-vdW-DF2": {"program": "VASP, shifted towards our DFT code", "charge": 0, "energy_eV": 1.61}, "agreement": {"on_the_sign": "they agree", "spread_eV": 0.39, "spread_as_percent_of_the_mean_size": 21}}, "explaining_quantities": {"about": "These are for the first supercell, and the charges that came out stable, except those whose energy is only an estimate. Each functional relaxes from the last one's structure, and stops once it's predicted to gain under 8 meV more (16 in r²SCAN, after its first step), so distances may be a few hundredths of an Å off its own minimum, or still the last one's. One k-point can split bonds that should be equal, by as much as 6% for a soft centre in a narrow gap, and so a splitting of that size doesn't show a real distortion. A guest's move off its site may be false too. Orbitals are Kohn–Sham ones at the supercell's one k-point, which misses the band edges, and count from that functional's own valence-band top with no correction for the cell's charge, so they aren't transition levels. The nearest atoms needn't all be bonded.", "host_band_edges_on_r²SCAN+rVV10's_structure_with_the_mean_potentials_aligned": {"r²SCAN+rVV10": {"valence_band_top_eV": 0.0, "conduction_band_bottom_eV": 1.06}, "HSE06": {"valence_band_top_eV": -0.24, "conduction_band_bottom_eV": 1.18}}, "host_static_permittivity_in_r²SCAN_principal_values": [12.5, 12.5, 12.5], "r²SCAN+rVV10": {"moments_and_shares": "within VASP's atomic spheres", "nearest_atoms_of_the_replaced_atom_Å": {"P": [2.54, 2.55, 2.55, 2.55]}, "by_charge": {"+2": {"nearest_atoms_Å": {"P": [2.29, 2.29, 2.29, 2.29]}, "guest_off_its_site_Å": 0.05, "largest_move_of_a_host_atom_Å": 0.29, "the_cell's_moment_μB": 0, "highest_filled_orbital": {"eV": -0.28, "percent_on_the_guest": 6}, "lowest_empty_orbital": {"eV": 0.3, "percent_on_the_guest": 43}}, "+1": {"nearest_atoms_Å": {"P": [2.3, 2.3, 2.3, 2.3]}, "guest_off_its_site_Å": 0.03, "largest_move_of_a_host_atom_Å": 0.27, "the_cell's_moment_μB": 1, "moment_on_the_guest_μB": 0.35, "highest_filled_orbital": {"eV": 0.06, "percent_on_the_guest": 40}, "lowest_empty_orbital": {"eV": 0.52, "percent_on_the_guest": 46}}, "0": {"nearest_atoms_Å": {"P": [2.29, 2.29, 2.29, 2.3]}, "guest_off_its_site_Å": 0.16, "largest_move_of_a_host_atom_Å": 0.35, "the_cell's_moment_μB": 0, "highest_filled_orbital": {"eV": 0.25, "percent_on_the_guest": 44}, "lowest_empty_orbital": {"eV": 0.96, "percent_on_the_guest": 45}}, "-1": {"nearest_atoms_Å": {"P": [2.28, 2.28, 2.3, 2.3]}, "guest_off_its_site_Å": 0.12, "largest_move_of_a_host_atom_Å": 0.35, "the_cell's_moment_μB": 1, "moment_on_the_guest_μB": 0.38, "highest_filled_orbital": {"eV": 0.79, "percent_on_the_guest": 46}, "lowest_empty_orbital": {"eV": 1.19, "percent_on_the_guest": 48}}}}, "HSE06": {"moments_and_shares": "Hirshfeld's and Voronoi's, in our DFT code", "nearest_atoms_of_the_replaced_atom_Å": {"P": [2.54, 2.55, 2.55, 2.55]}, "by_charge": {"+2": {"no_atom_moved_in_this_functional": true, "nearest_atoms_Å": {"P": [2.29, 2.29, 2.29, 2.29]}, "guest_off_its_site_Å": 0.05, "largest_move_of_a_host_atom_Å": 0.29, "the_cell's_moment_μB": 0, "highest_filled_orbital": {"eV": -0.32, "percent_on_the_guest": 3}, "lowest_empty_orbital": {"eV": 0.69, "percent_on_the_guest": 28}}, "+1": {"no_atom_moved_in_this_functional": true, "nearest_atoms_Å": {"P": [2.3, 2.3, 2.3, 2.3]}, "guest_off_its_site_Å": 0.03, "largest_move_of_a_host_atom_Å": 0.27, "the_cell's_moment_μB": 1, "moment_on_the_guest_μB": 0.41, "highest_filled_orbital": {"eV": 0.01, "percent_on_the_guest": 24}, "lowest_empty_orbital": {"eV": 0.95, "percent_on_the_guest": 31}}, "0": {"nearest_atoms_Å": {"P": [2.29, 2.29, 2.29, 2.3]}, "guest_off_its_site_Å": 0.18, "largest_move_of_a_host_atom_Å": 0.37, "the_cell's_moment_μB": 0, "highest_filled_orbital": {"eV": 0.15, "percent_on_the_guest": 27}, "lowest_empty_orbital": {"eV": 1.42, "percent_on_the_guest": 29}}, "-1": {"nearest_atoms_Å": {"P": [2.29, 2.29, 2.31, 2.31]}, "guest_off_its_site_Å": 0.13, "largest_move_of_a_host_atom_Å": 0.35, "the_cell's_moment_μB": 1, "moment_on_the_guest_μB": 0.45, "highest_filled_orbital": {"eV": 0.76, "percent_on_the_guest": 28}, "lowest_empty_orbital": {"eV": 1.66, "percent_on_the_guest": 32}}}}, "DD-RSH-CAM": {"moments_and_shares": "Hirshfeld's and Voronoi's, in our DFT code", "nearest_atoms_of_the_replaced_atom_Å": {"P": [2.54, 2.55, 2.55, 2.55]}, "by_charge": {"+2": {"nearest_atoms_Å": {"P": [2.27, 2.27, 2.28, 2.28]}, "guest_off_its_site_Å": 0.05, "largest_move_of_a_host_atom_Å": 0.31, "the_cell's_moment_μB": 0, "highest_filled_orbital": {"eV": -0.31, "percent_on_the_guest": 3}, "lowest_empty_orbital": {"eV": 0.83, "percent_on_the_guest": 26}}, "+1": {"nearest_atoms_Å": {"P": [2.29, 2.29, 2.29, 2.3]}, "guest_off_its_site_Å": 0.03, "largest_move_of_a_host_atom_Å": 0.28, "the_cell's_moment_μB": 1, "moment_on_the_guest_μB": 0.42, "highest_filled_orbital": {"eV": -0.04, "percent_on_the_guest": 22}, "lowest_empty_orbital": {"eV": 1.07, "percent_on_the_guest": 30}}, "0": {"nearest_atoms_Å": {"P": [2.28, 2.29, 2.29, 2.3]}, "guest_off_its_site_Å": 0.19, "largest_move_of_a_host_atom_Å": 0.38, "the_cell's_moment_μB": 0, "highest_filled_orbital": {"eV": 0.1, "percent_on_the_guest": 24}, "lowest_empty_orbital": {"eV": 1.54, "percent_on_the_guest": 28}}, "-1": {"nearest_atoms_Å": {"P": [2.28, 2.28, 2.3, 2.31]}, "guest_off_its_site_Å": 0.13, "largest_move_of_a_host_atom_Å": 0.36, "the_cell's_moment_μB": 1, "moment_on_the_guest_μB": 0.48, "highest_filled_orbital": {"eV": 0.72, "percent_on_the_guest": 26}, "lowest_empty_orbital": {"eV": 1.77, "percent_on_the_guest": 31}}}}}, "structure": {"host": {"relaxed_in": "r²SCAN+rVV10", "relaxed_by": "our DFT code", "cell": {"a": 5.886}, "sites": [["In", "4a", 0, 0, 0], ["P", "4c", 0.25, 0.25, 0.25]], "starting_structure": "a measured one from the Crystallography Open Database"}, "defect_in_r²SCAN+rVV10": {"supercell_vectors_Å": [[-8.829, 0.0, 8.829], [0.0, 8.829, 8.829], [-8.829, 8.829, 0.0]], "the_16_nearest_atoms_from_the_guest_by_charge_Å": {"+2": [["P", 1.3, 1.36, 1.3], ["P", -1.3, 1.36, -1.3], ["P", 1.34, -1.29, -1.34], ["P", -1.35, -1.28, 1.34], ["In", 0.03, -2.89, 2.94], ["In", 2.94, -2.89, 0.04], ["In", -0.04, -2.89, -2.95], ["In", -2.95, -2.89, -0.05], ["In", 2.93, 0.02, 2.93], ["In", -2.94, 0.02, -2.94], ["In", 2.95, 0.09, -2.95], ["In", -2.96, 0.09, 2.95], ["In", 0.05, 2.98, -2.93], ["In", -0.05, 2.99, 2.93], ["In", 2.93, 2.99, -0.06], ["In", -2.94, 2.98, 0.05]], "+1": [["P", 1.37, 1.23, 1.37], ["P", 1.32, -1.34, -1.31], ["P", -1.31, -1.34, 1.33], ["P", -1.37, 1.25, -1.37], ["In", 2.93, 2.87, -0.01], ["In", -0.01, 2.88, 2.93], ["In", -2.94, 2.88, 0.0], ["In", 0.0, 2.88, -2.94], ["In", -2.92, -2.92, -0.03], ["In", -0.02, -2.92, -2.93], ["In", 2.93, -2.93, 0.03], ["In", -2.93, 0.01, 2.93], ["In", 2.93, 0.01, -2.93], ["In", 0.02, -2.93, 2.93], ["In", -2.96, -0.04, -2.96], ["In", 2.96, -0.05, 2.97]], "0": [["P", 1.43, 1.05, 1.44], ["P", 1.28, -1.42, -1.26], ["P", -1.26, -1.42, 1.29], ["P", -1.43, 1.08, -1.44], ["In", 2.93, 2.72, 0.03], ["In", -2.93, 2.73, -0.04], ["In", 0.04, 2.72, 2.93], ["In", -0.03, 2.73, -2.94], ["In", -2.9, -0.12, 2.91], ["In", 2.9, -0.12, -2.9], ["In", -2.89, -3.0, -0.01], ["In", -0.01, -3.0, -2.9], ["In", 2.91, -3.01, 0.02], ["In", 0.01, -3.01, 2.91], ["In", -2.99, -0.16, -3.0], ["In", 3.0, -0.17, 3.01]], "-1": [["P", 1.26, -1.45, -1.24], ["P", -1.23, -1.44, 1.27], ["P", 1.39, 1.16, 1.41], ["P", -1.39, 1.18, -1.4], ["In", 2.91, 2.78, 0.06], ["In", -2.9, 2.79, -0.05], ["In", 0.06, 2.79, 2.92], ["In", -0.05, 2.79, -2.92], ["In", -2.85, -0.12, 2.87], ["In", 2.86, -0.12, -2.86], ["In", -2.87, -3.0, 0.01], ["In", -2.93, -0.09, -2.95], ["In", 0.02, -3.0, -2.89], ["In", 2.89, -3.0, 0.0], ["In", 2.95, -0.09, 2.96], ["In", 0.0, -3.01, 2.91]]}}}, "notes": {"on all the methods": ["Charges from +2 to −4 were calculated, in a supercell of 54 atoms whose images lie 12.5 Å apart. There, at one mean-value k-point, away from Γ, VASP relaxed 47 defect structures with PBEsol, and then, with r²SCAN+rVV10, the best at each charge that the defect held. A relaxation stops, often at its first step in the second functional, once it is predicted to gain under 4 meV more in the first or 8 meV in the second (16 after its first step), and that gain is counted. One that runs out of steps may have up to 50 meV left. The size correction (after Kumagai and Oba) uses a static permittivity of 12.5. Of the structures in PBEsol, 20 began from random distortions, at charges of +2, +1, 0, −1 and −2. Where PBEsol left other forms near the best there, the lowest few were relaxed in r²SCAN+rVV10 too. That stage found no clearly lower state that is counted.", "An electron that might trap itself beside it wasn't sought.", "Only the nearest neighbours are listed, so longer bonds may be left out.", "Every value leaves out spin–orbit coupling, which in r²SCAN+rVV10 narrows the host's gap by 0.03 eV (3%). It is strong in the 5d shell of Ir, so any level or spin that involves that shell is less sure.", "The host was relaxed with its symmetry kept. On a coarser k-mesh that both codes took, VASP's gap with the supercell's PAW files differs from our DFT code's in HSE06 by −0.004 eV (−0.2%), and in DD-RSH-CAM by −0.016 eV (−1.1%).", "DD-RSH-CAM's share of exact exchange comes from the electronic permittivity in r²SCAN, and wasn't made self-consistent. Fitted to the screening in the random-phase approximation on r²SCAN's bands, its inverse range is 1.20 Å⁻¹.", "The search can still miss a lower structure. In 91 settled defects of a random sample, twelve further random starting structures at each charge that they held lowered the least energy at some Fermi level by over 0.1 eV in 11, in r²SCAN's first supercell. The median of those falls was 0.4 eV (17% of the gap), and the largest 1.9 eV. Counting unstable charges too, 27 of 424 states fell by over 0.1 eV. This record's values include no such further random structures.", "To scale any error here, 0.1 eV is 7.1% of this crystal's gap in HSE06. The tests and other runs of ours that the methods' notes cite mostly used earlier builds of the programs."], "on r²SCAN+rVV10": ["Aligned by the mean electrostatic potential, HSE06's valence-band top lies 0.24 eV below r²SCAN+rVV10's, and its conduction-band bottom 0.12 eV above r²SCAN+rVV10's, whose gap is 1.06 eV with the supercell's settings. Unless it is said below, a deep level stays put while those edges move, so its depth changes by that edge's shift.", "With r²SCAN+rVV10, VASP also relaxed the states that are stable or nearly so in a larger supercell, of 128 atoms whose images lie 16.6 Å apart, and corrected them likewise. That changed their energies by −0.10 eV at +2, +0.14 eV at +1, +0.28 eV at +1 with the hole trapped, +0.42 eV at 0, +0.30 eV at −1 and +0.29 eV at −2. In that cell they and the perfect crystal were last relaxed with four k-points in place of one, which by itself changed their energies by up to 0.25 eV, except that a state with a trapped or a widely spread carrier kept one, and takes that change from a state without it. The results include those changes, while the structures and the relaxation that follows a capture are the first cell's. Any other charge takes the change of the nearest one that was repeated without a trapped carrier. Counting from the valence-band top, the first cell alone gave (+2/+1) at 0.08 eV; (+1/0) at 0.50 eV; (0/−1) at 1.20 eV. A still larger cell might move (+2/+1), (+1/0), (0/−1) and the formation energy by up to as much again, either way.", "At a charge of 0, it has 4 P at 2.29 Å, where In had 4 P at 2.55 Å. At a charge of −1, with one unpaired electron and 58% of the atoms' spin on one Ir, it has 4 P at 2.29 Å, where In had 4 P at 2.55 Å. At a charge of +1, with one unpaired electron and 54% of the atoms' spin on one Ir, it has 4 P at 2.30 Å, where In had 4 P at 2.55 Å. At a charge of +2, it has 4 P at 2.29 Å, where In had 4 P at 2.55 Å.", "At a charge of 0 the defect can capture a hole from the valence-band top, which frees 0.78 eV. The atoms then move, by 2.9 amu^½ Å in mass-weighted distance, and give 0.20 eV to phonons, so the emission peaks at 0.58 eV. Of that relaxation, 0.04 eV is the correction for the cell's size, mostly for the ions' polarisation beyond it. The motion and its forces are only those within the cell. By the forces that set off that motion, the phonons' mean energy is 24 meV, and so the Huang–Rhys factor is 8.1. That makes the band 0.16 eV wide at half its height in the cold, and 0.25 eV at 300 K. The two states' parabolas cross 0.43 eV up, which is the classical barrier to capture without light. Any error in HSE06's gap passes into these energies. Stiff modes rule the phonons' mean energy, so the Huang–Rhys factor is a lower bound. This isn't the light of a transition within Ir's own d or f shells, which wasn't calculated. In our tests of an earlier version of this method in GaN, emission peaks were 0.15 to 0.9 eV too low, or 4 to 26% of its gap.", "Where Ir has a partly filled d or f shell, its levels are less sure, since r²SCAN misplaces such a shell.", "With the Fermi level at the valence-band top, the formation energy is 10.63 eV at a charge of −4. By these runs that charge is never stable, and in a larger cell the defect may not keep it.", "The chemical potentials rest on energies at 0 K in r²SCAN+rVV10, by our DFT code, of the elements, the host and any competing phases, each relaxed within its symmetry and searched for lower magnetic states in small cells. Those phases were picked from lists of known and predicted crystals by earlier calculations and learned potentials' estimates, so one may have been missed. Unmeasured cells that seem to be only the host with a little of the guest weren't counted.", "The potentials depend on a compound of which our lists have no measured structure. If it isn't really so stable, the defect would usually cost less."], "on HSE06": ["Our DFT code then relaxed the perfect cell and twelve of the defect's structures in HSE06, on the same lattice but without dispersion forces. The perfect cell's atoms hardly moved. The valence-band top is the perfect cell's highest level, moved by HSE06's step from its k-point to the true top, and the gap of 1.4 eV is HSE06's by our DFT code.", "At each structure's end our DFT code searched for a lower electronic state, with the net spin free. The atoms were held in that search, so it can miss a state that is lower only once they have moved. For the states that count it found none more than 0.03 eV lower.", "At a charge of −2 the defect was also relaxed from the structure and spin that it has in DD-RSH-CAM, which gave no clearly lower state that it holds tightly.", "With r²SCAN+rVV10, VASP also relaxed the states that are stable or nearly so in a larger supercell, of 128 atoms whose images lie 16.6 Å apart, and corrected them likewise. That changed their energies by −0.10 eV at +2, +0.14 eV at +1, +0.42 eV at 0, +0.30 eV at −1 and +0.29 eV at −2. In that cell they and the perfect crystal were last relaxed with four k-points in place of one, which by itself changed their energies by up to 0.25 eV, except that a state with a trapped or a widely spread carrier kept one, and takes that change from a state without it. HSE06 wasn't run in that cell, and its energies at those charges are given the same changes. A still larger cell might move a level by up to as much again, either way. Any other charge takes the change of the nearest one that was repeated without a trapped carrier. Where its own hole is spread and not trapped, that state takes the change of the one without it.", "As the Fermi level rises through the gap, the defect's charge goes from +2 to +1, then 0, then −1. (+2/+1) lies 0.26 eV above the valence-band top and 1.16 eV below the conduction-band bottom. (+1/0) lies 0.71 eV above the valence-band top and 0.70 eV below the conduction-band bottom. (0/−1) lies 1.08 eV above the valence-band top and 0.34 eV below the conduction-band bottom.", "Counting from the valence-band top, the study from r²SCAN+rVV10's energies, in the same gap, has (+2/+1) at 0.33 eV; (+1/0) at 0.78 eV; (0/−1) at 1.08 eV.", "At a charge of 0, it has 4 P at 2.29 Å, where In had 4 P at 2.55 Å. At a charge of +1, with one unpaired electron and 40% of the atoms' spin on one Ir, it has 4 P at 2.30 Å, where In had 4 P at 2.55 Å. At a charge of −1, with one unpaired electron and 44% of the atoms' spin on one Ir, it has 4 P at 2.29 to 2.31 Å, where In had 4 P at 2.55 Å. At a charge of +2, it has 4 P at 2.29 Å, where In had 4 P at 2.55 Å.", "The defect's own relaxation in HSE06 gained 0.00 eV at +2, 0.00 eV at +1, 0.00 eV at 0, 0.01 eV at −1, 0.01 eV at −2, 0.00 eV at −3 and 0.01 eV at −4.", "At a charge of 0 the defect can capture a hole from the valence-band top, which frees 0.71 eV. The atoms then move, by 3.3 amu^½ Å in mass-weighted distance, and give 0.26 eV to phonons, so the emission peaks at 0.46 eV. Of that relaxation, 0.05 eV is the correction for the cell's size, mostly for the ions' polarisation beyond it. The motion and its forces are only those within the cell. By the forces that set off that motion, the phonons' mean energy is 25 meV, and so the Huang–Rhys factor is 10. That makes the band 0.19 eV wide at half its height in the cold, and 0.28 eV at 300 K. The two states' parabolas cross 0.20 eV up, which is the classical barrier to capture without light. Any error in HSE06's gap passes into these energies. Stiff modes rule the phonons' mean energy, so the Huang–Rhys factor is a lower bound. This isn't the light of a transition within Ir's own d or f shells, which wasn't calculated. This hybrid's light, as it's calculated here, wasn't checked against measurement.", "Where Ir has a partly filled d or f shell, its levels are less sure, since its starting structures and spins come from semilocal functionals, and a hybrid too can misplace such a shell. That near the valence-band top, and at so high a charge, (+2/+1) may not lie in the gap at all, given the error of the correction for the cell's size."], "on DD-RSH-CAM": ["Our DFT code then relaxed the perfect cell and eleven of the defect's structures in DD-RSH-CAM, on the same lattice but without dispersion forces. The perfect cell's atoms hardly moved. The valence-band top is the perfect cell's highest level, moved by DD-RSH-CAM's step from its k-point to the true top, and the gap of 1.5 eV is DD-RSH-CAM's by our DFT code. DD-RSH-CAM's share of exact exchange falls from 100% at short range to 10% at long range, which is the inverse of the crystal's electronic permittivity, and is half way between at 0.4 Å.", "At each structure's end our DFT code searched for a lower electronic state, with the net spin free. The atoms were held in that search, so it can miss a state that is lower only once they have moved. For the states that count it found none more than 0.03 eV lower.", "With r²SCAN+rVV10, VASP also relaxed the states that are stable or nearly so in a larger supercell, of 128 atoms whose images lie 16.6 Å apart, and corrected them likewise. That changed their energies by −0.10 eV at +2, +0.14 eV at +1, +0.42 eV at 0, +0.30 eV at −1 and +0.29 eV at −2. In that cell they and the perfect crystal were last relaxed with four k-points in place of one, which by itself changed their energies by up to 0.25 eV, except that a state with a trapped or a widely spread carrier kept one, and takes that change from a state without it. DD-RSH-CAM wasn't run in that cell, and its energies at those charges are given the same changes. A still larger cell might move a level by up to as much again, either way. Any other charge takes the change of the nearest one that was repeated without a trapped carrier. Where its own hole is spread and not trapped, that state takes the change of the one without it.", "As the Fermi level rises through the gap, the defect's charge goes from +2 to +1, then 0, then −1. (+2/+1) lies 0.31 eV above the valence-band top and 1.14 eV below the conduction-band bottom. (+1/0) lies 0.76 eV above the valence-band top and 0.69 eV below the conduction-band bottom. (0/−1) lies 1.13 eV above the valence-band top and 0.32 eV below the conduction-band bottom.", "Counting from the valence-band top, the study from r²SCAN+rVV10's energies, in HSE06's gap of 1.4 eV, has (+2/+1) at 0.33 eV; (+1/0) at 0.78 eV; (0/−1) at 1.08 eV. That puts (+2/+1) 1.09 eV, (+1/0) 0.64 eV and (0/−1) 0.33 eV below HSE06's conduction-band bottom.", "At a charge of 0, it has 4 P at 2.29 Å, where In had 4 P at 2.55 Å. At a charge of +1, with one unpaired electron and 42% of the atoms' spin on one Ir, it has 4 P at 2.29 Å, where In had 4 P at 2.55 Å. At a charge of −1, with one unpaired electron and 46% of the atoms' spin on one Ir, it has 4 P at 2.28 to 2.31 Å, where In had 4 P at 2.55 Å. At a charge of +2, it has 4 P at 2.28 Å, where In had 4 P at 2.55 Å.", "The defect's own relaxation in DD-RSH-CAM gained 0.01 eV at +2, 0.00 eV at +1, 0.01 eV at 0, 0.01 eV at −1, 0.01 eV at −2, 0.00 eV at −3 and 0.01 eV at −4.", "At a charge of 0 the defect can capture a hole from the valence-band top, which frees 0.76 eV. The atoms then move, by 3.5 amu^½ Å in mass-weighted distance, and give 0.27 eV to phonons, so the emission peaks at 0.49 eV. Of that relaxation, 0.04 eV is the correction for the cell's size, mostly for the ions' polarisation beyond it. The motion and its forces are only those within the cell. By the forces that set off that motion, the phonons' mean energy is 25 meV, and so the Huang–Rhys factor is 11. That makes the band 0.19 eV wide at half its height in the cold, and 0.29 eV at 300 K. The two states' parabolas cross 0.22 eV up, which is the classical barrier to capture without light. Any error in DD-RSH-CAM's gap passes into these energies. Stiff modes rule the phonons' mean energy, so the Huang–Rhys factor is a lower bound. This isn't the light of a transition within Ir's own d or f shells, which wasn't calculated. This hybrid's light, as it's calculated here, wasn't checked against measurement.", "Where Ir has a partly filled d or f shell, its levels are less sure, since its starting structures and spins come from semilocal functionals, and a hybrid too can misplace such a shell."]}, "run_times": ["HSE06 single point, with a search for lower states, in our DFT code, 2 runs (54 atoms): 14 to 15 s each on one H200.", "HSE06 relaxation, with a search for lower states, in our DFT code, 13 runs (54 atoms): 12 to 31 s each on one H200.", "HSE06 band edges of the host in our DFT code (2 atoms): 4 s on 16 vCPUs (AMD EPYC).", "DD-RSH-CAM single point, with a search for lower states, in our DFT code, 2 runs (54 atoms): 19 to 26 s each on one H200.", "DD-RSH-CAM relaxation, with a search for lower states, in our DFT code, 12 runs (54 atoms): 10 to 81 s each on one H200.", "DD-RSH-CAM band edges of the host in our DFT code (2 atoms): 5 s on 16 vCPUs (AMD EPYC).", "HSE06 single point of a reference in our DFT code, 2 runs (1 atoms): 15 to 16 s each on 8 vCPUs (AMD EPYC).", "r²SCAN+rVV10 single point, with a search for lower states, in our DFT code, 5 runs (54 atoms): 89 to 135 s each on 8 vCPUs (AMD EPYC).", "r²SCAN+rVV10 single point of a reference in our DFT code, 2 runs (1 atoms): 4 to 10 s each on 8 vCPUs (AMD EPYC, Intel Xeon).", "G₀W₀ of the host in our DFT code (2 atoms): 6 s on 16 vCPUs (AMD EPYC).", "G₀W₀ of a doped supercell in our DFT code, 2 runs (54 atoms): 70 to 82 s each on 16 vCPUs (AMD EPYC)."]}